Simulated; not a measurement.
{"formula": "C10H8Br2N2Pb", "space_group": "C2/c", "property": "orbital make-up of the electronic states", "method": {"name": "r²SCAN+rVV10, with Löwdin's projections of the states", "program": "our DFT code", "known_error": "In our tests on 61 crystals, our DFT code and VASP agreed within 0.05 eV on a centre and 1 point on a share nine times in ten, but another choice of orbitals often changes a share by 10 to 60% of itself, and typically moves a centre by 0.1 eV, or by 0.3 for an early metal's d and 0.7 for a metal's p."}, "notes": ["Our DFT code projects the states on free atoms' orbitals, made orthogonal by Löwdin's method, and our own script averages over energy, so counts and shares are approximate.", "A shell's centre is the mean energy of the middle 80% of its filled states, over all its element's atoms, and its marks are the means around their 10% and 90% points. Its count includes its share of the bonds, so a formally empty shell has one too.", "Energies are from the valence-band top, and states are counted down to −12 eV, or −17 for Pb 6s. A shell may have gaps between its marks, so its centre is a mean and needn't be a level. Weight in a distant band can pull a mark far out, and the centre too.", "The shares of the highest filled and the lowest empty state are means over any states that are degenerate with them. Those within 0.3 eV can differ, since a flatter band nearby can outweigh that state.", "The rest of the states lies in shells that aren't named, such as most elements' outer s, or in no orbital, as between the atoms.", "These states are calculated without spin–orbit coupling, which would split Br 4p and Pb 6p.", "The remaining notes are on the crystal's structure and ground state.", "Without spin–orbit coupling, the gap in r²SCAN+rVV10 of a halide of Tl or Pb is typically about 10% too narrow."], "caution": "Some of these results are doubtful; see the notes after them.", "values": {"filled_shells": {"N 2p": {"electrons_per_atom": 3.5, "centre_eV": -4.68, "lower_mark_eV": -9.8, "upper_mark_eV": -1.8}, "H 1s": {"electrons_per_atom": 0.7, "centre_eV": -6.2, "lower_mark_eV": -10.3, "upper_mark_eV": -3.6}, "Pb 6s": {"electrons_per_atom": 1.9, "centre_eV": -5.94, "lower_mark_eV": -8.1, "upper_mark_eV": -0.2}, "Pb 6p": {"electrons_per_atom": 1.2, "centre_eV": -2.37, "lower_mark_eV": -4.2, "upper_mark_eV": -1.5}, "C 2p": {"electrons_per_atom": 2.8, "centre_eV": -5.34, "lower_mark_eV": -9.9, "upper_mark_eV": -1.8}, "Br 4p": {"electrons_per_atom": 5.5, "centre_eV": -1.29, "lower_mark_eV": -2.5, "upper_mark_eV": -0.4}}, "shares_within_0.3_eV_of_the_valence_band_top_percent": {"Br 4p": 70, "Pb 6s": 17, "N 2p": 6, "C 2p": 3, "Pb 6p": 1, "H 1s": 1, "the rest": 3}, "shares_within_0.3_eV_of_the_conduction_band_bottom_percent": {"C 2p": 71, "N 2p": 23, "Pb 6p": 2, "Br 4p": 1, "the rest": 3}, "shares_of_the_highest_filled_state_percent": {"Br 4p": 68, "Pb 6s": 17, "N 2p": 7, "C 2p": 4, "Pb 6p": 1, "the rest": 3}, "shares_of_the_lowest_empty_state_percent": {"C 2p": 65, "N 2p": 28, "Pb 6p": 3, "Br 4p": 1, "the rest": 3}}, "structure": {"cell": {"a": 15.576, "b": 9.808, "c": 8.154, "beta": 102.27}, "sites": [["N", "8f", 0.0681, 0.2231, 0.3841], ["H", "8f", 0.0563, 0.1177, 0.8389], ["H", "8f", 0.157, 0.3313, 0.5589], ["H", "8f", 0.184, 0.1051, 0.072], ["H", "8f", 0.2369, 0.1242, 0.6902], ["Pb", "4e", 0, 0.4383, 0.25], ["C", "8f", 0.0385, 0.1012, 0.3209], ["C", "8f", 0.0795, 0.0189, 0.8883], ["C", "8f", 0.137, 0.2296, 0.5133], ["C", "8f", 0.1517, 0.0119, 0.0207], ["C", "8f", 0.1812, 0.1146, 0.5854], ["Br", "8f", 0.1268, 0.3884, 0.0238]], "relaxed_in": "r²SCAN+rVV10", "starting_structure": "a measured one from the Crystallography Open Database"}, "ground_state": {"method": "r²SCAN+rVV10", "program": "our DFT code", "energy_above_hull_meV_per_atom": 187, "magnetic_order": "none"}, "notes_on_the_results": {"notes": ["What a shell has below the lowest energy that is counted, as in the 2s bands of N, O and F, is left out, so its count can be short. That limit may run through a band here, so the marks and centres of H 1s may depend on it."]}, "run_times": {"this_property": ["Our DFT code, r²SCAN+rVV10 single point with density of states (46 atoms, 36 k-points, 7×7×7 k-mesh for the density of states): 72 s on 16 vCPUs (AMD EPYC)."]}}